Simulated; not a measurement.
{"formula": "Al2Sn(BO3)2F2", "space_group": "I4_1/amd", "property": "electronic permittivity and Born charges", "method": {"name": "HSE06 perturbation theory, with the ions held, on the structure from r²SCAN", "program": "dft", "known_error": "In our tests of HSE06 on 19 crystals without moments, the electronic permittivity was typically 2% from the measured one, and at worst 35% too low."}, "notes": ["The indices and the reflectance, at normal incidence, hold well below the gap and above the vibrations, and the polarisability is by Clausius and Mossotti's relation. A single permittivity is a mean over directions, and the single index and the reflectance follow from the mean electronic permittivity. The principal indices are listed lowest first, and the birefringence is their spread.", "Tensors have x along a and y in the plane of a and b, and a Born tensor is that of the atom at its site's listed position, with a row for each direction of the field. An element's sites are numbered in the structure's order.", "The structure's stability wasn't tested in HSE06.", "The values leave out spin–orbit coupling.", "The remaining notes are on the crystal's structure and ground state.", "The gap in r²SCAN is typically 20 to 30% too narrow, by our tests."], "values": {"electronic_permittivity": 2.41, "refractive_index": 1.55, "principal_refractive_indices": [1.546, 1.546, 1.562], "birefringence": 0.016, "reflectance_below_the_gap": 0.047, "electronic_polarisability_Å3_per_formula_unit": 13.8, "electronic_permittivity_tensor": [[2.39, 0, 0], [0, 2.39, 0], [0, 0, 2.44]], "born_charges_e": [{"site": "Al", "mean": 3.06, "tensor": [[2.62, 0, 0], [0, 3.73, -0.58], [0, -0.23, 2.82]]}, {"site": "Sn", "mean": 2.38, "tensor": [[2.33, 0, 0], [0, 2.41, 0], [0, 0, 2.41]]}, {"site": "B", "mean": 1.94, "tensor": [[1.99, 0, 0], [0, 1.8, -1.31], [0, -1.17, 2.05]]}, {"site": "O1", "mean": -1.71, "tensor": [[-1.2, 0, 0], [0, -1.92, 0.91], [0, 0.79, -1.99]]}, {"site": "O2", "mean": -1.67, "tensor": [[-2.23, 0, -0.07], [-0.05, -1.33, 0.72], [0.03, 0.63, -1.45]]}, {"site": "F", "mean": -1.14, "tensor": [[-1.12, 0.1, 0.4], [0.1, -1.12, -0.4], [0.3, -0.3, -1.17]]}]}, "structure": {"origin_choice": 2, "cell": {"a": 11.868, "c": 10.301}, "sites": [["Al", "16f", 0.1229, 0, 0], ["Sn", "8e", 0, 0.25, 0.1565], ["B", "16h", 0, 0.0851, 0.7761], ["O", "16h", 0, 0.0138, 0.8801], ["O", "32i", 0.0957, 0.1276, 0.72], ["F", "16g", 0.2294, 0.4794, 0.875]], "relaxed_in": "r²SCAN", "starting_structure": "a measured one from the Crystallography Open Database"}, "ground_state": {"method": "r²SCAN", "program": "dft", "energy_above_hull_meV_per_atom": 0, "magnetic_order": "none"}, "run_times": {"this_property": ["HSE06 single point (52 atoms, 4 k-points): 55 s on 16 vCPUs (Intel Xeon).", "HSE06 DFPT permittivity and Born charges with their ground state (52 atoms, 4 k-points, further k-points of its own for the field's response): 1.9 min on 32 vCPUs (Intel Xeon).", "Together these used 74 vCPU-minutes."]}}